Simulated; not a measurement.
{"title": "First ligand exchange, on amorphous Ta₂O₅ with 4.7 OH per nm²: AlMe₂(OiPr) monomer binds at O–H and loses Me as CH₄", "sort": "first ligand exchange", "process": "Steps of this sort occur in a precursor's half-cycle of atomic layer deposition. These molecules and this surface are one of many combinations that were calculated for comparison, and need not be a working process.", "equation": "O–H* + AlMe₂(OiPr) → O–AlMe(OiPr)* + CH₄", "notation": "A star marks what is bound to the surface. Me is methyl and OiPr is isopropoxo. AlMe₂(OiPr) arrives as a monomer. Such compounds can form dimers or chains, and the energies leave out what it takes to part those.", "surface": "amorphous Ta₂O₅ with 4.7 OH per nm²", "molecules": ["AlMe₂(OiPr), isopropoxodimethylaluminium (DMAI)", "CH₄, methane"], "series": [{"series": "on several surfaces: AlMe₂(OiPr) monomer binds at X–H and loses Me as CH₄", "what_changes": "the surface", "here": "amorphous Ta₂O₅ with 4.7 OH per nm²"}, {"series": "on amorphous Ta₂O₅ with 4.7 OH per nm²: a precursor of Al binds at O–H and loses Me as CH₄", "what_changes": "the rest of the precursor", "here": "AlMe₂(OiPr) monomer"}, {"series": "on amorphous Ta₂O₅ with 4.7 OH per nm²: AlMe₂(OiPr) monomer loses one Me after another, the first as it arrives from the gas", "what_changes": "the number of ligands already lost", "here": 0}], "method": {"slab": "The slab was cut from a glass that the learned potential PET-MAD-S 1.6 quenched from the melt, and that r²SCAN+rVV10 relaxed to zero stress. Its lower part is held, and carries three split water molecules. That potential placed the water, and annealed the slab, and r²SCAN+rVV10 then chose among several forms. This is one patch of 1.3 nm² of one glass, whose sites differ from each other and from other patches'. For this record DFT relaxed all but the 49 held atoms of the slab's 102 (Ta₂₄H₁₂O₆₆), in a periodic cell of 11.13 by 11.42 Å at 92° (1.27 nm²) that is 27.5 Å high.", "dft": "Plane-wave PAW DFT in our DFT code, with a cutoff of 540 eV (around which the plane waves fade out), the Γ point alone, Gaussian smearing of 0.01 eV and a dipole correction. Each gas is one molecule in a box, at the same cutoff. Structures were converged on r²SCAN+rVV10's own forces, to 0.03 eV/Å unless a doubt says otherwise, by our optimiser, in which a learned potential only chooses the next point. Each energy is then a single point with a search for lower electronic states, magnetic ones included. The values in HSE06-D3(BJ), rev-vdW-DF2, RPBE and ωB97M-V are such single points on r²SCAN+rVV10's structures, and not those methods' own minima or saddles. RPBE has no dispersion term, so can put a state that dispersion binds, as it does a large adsorbed molecule, far too high.", "search": "Paths were searched with the potential PET-MAD (PET-MAD-S 1.6, learned from r²SCAN without spin), with D3(BJ) added. From 32 choices of reacting atoms it relaxed 268 poses with the bonds half made, tried to climb from 34 of them to saddles, and drove the bonds from 20 other starts, and found 48 paths, repeats included. The choices were of these sorts: at an OH bonded to one Ta, with that group's own hydrogen; at an OH bonded to two Ta, with that group's own hydrogen; at an OH bonded to one Ta, with the proton of a neighbour, an OH bonded to one Ta; at an OH bonded to one Ta, with the proton of a neighbour, an OH bonded to two Ta; at an OH bonded to two Ta, with the proton of a neighbour, an OH bonded to one Ta; at an OH bonded to two Ta, with that group's own hydrogen, from a start that also touches an O atom bonded to two Ta; at an OH bonded to two Ta, with that group's own hydrogen, from a start that also touches an OH bonded to one Ta; at an OH bonded to one Ta, with that group's own hydrogen, from a start that also touches an OH bonded to two Ta; and 1 more. A second learned potential made 192 further searches for saddles and relaxed 200 poses of the adsorbed gas. 4 of the lowest paths were then tried in DFT. The record gives one that runs downhill from the gas if there is one, and otherwise the lowest, preferring those without side reactions. Each saddle has a negative curvature in DFT, and was followed down on both sides. A lower path, or another reaction altogether, may exist. Any barrier between the gas and the path's start wasn't searched for in DFT.", "zero_point_terms": "They are harmonic, from the vibrations of 16 atoms at and around the reacting bonds, with all the others held. Each is for r²SCAN+rVV10's own states, and needn't suit a method whose value is between others. None is given for a value whose free molecule isn't wholly among those atoms.", "warnings": "The optimiser's points go through the program's interface for dynamics, which can warn of a trajectory's energy whenever the search jumps to an unrelated structure. A real change of electronic state at a given structure shows against its single point, and is then listed as a doubt."}, "known_errors": ["This sort of step missed our check against measurements. Against 4 measured apparent activation energies, of silanes with silica's OH and of water with Al–CH₃, with zero-point terms added, r²SCAN+rVV10 was off by 0.27 eV on average (31% of their mean size), and too low in 2. On the same structures the error was 0.26 eV (30%) in HSE06-D3(BJ), 0.28 eV (33%) in rev-vdW-DF2, 0.48 eV (56%) in RPBE. Of 5 differences over 0.3 eV between those cases, r²SCAN+rVV10 had the right sign in 3, and was off by 0.45 eV (55%) on average. One reference was measured in supercritical CO₂, and one is our slope through two measured rates. No barrier of a metal precursor, or on a nitride, was checked. As a rough test of energies, one molecule's ligand exchanges in r²SCAN+rVV10 released this share of a whole cycle's measured heat, which includes the film's condensation: 72% for Al₂O₃.", "In 97 random steps of this kind, searched with one potential, a second search with twice the tries found a path more than 0.1 eV lower, or one with no barrier, in 16, where barriers averaged 0.9 eV. Three slower ones hadn't ended, and neither search can find a mechanism that wasn't among its routes.", "On our structures, mostly of non-metals, VASP's single points repeated 133 of r²SCAN+rVV10's barriers to 0.008 eV on average (1% of their mean size), and 159 reaction energies to 0.012 eV (1%). A finer k-mesh moved such values by under 0.01 eV on average (under 1%), and by 0.17 eV at most.", "Energies are electronic ones, extrapolated to no smearing, with no zero-point, thermal or entropy terms and no spin–orbit coupling. They hold for this slab and coverage, and the slab's size wasn't varied for this case."], "reacting_bonds": {"site_and_mechanism": "at an OH bonded to two Ta, with that group's own hydrogen, from a start that also touches an O atom bonded to two Ta (as the search began, since a pair that it drew together doesn't meet on the path)", "bonds_to_form": ["H102–C104", "Al103–O84"], "bonds_to_break": ["O84–H102", "Al103–C104"], "pairs_that_the_search_drew_together": ["Al103–O64"]}, "outcome": "One saddle was found on the path.", "values": [{"quantity": "barrier", "definition": "The energy of the saddle less that of the adsorbed complex. The path itself starts 0.38 eV above the latter, and no barrier between those two was calculated.", "eV": {"r²SCAN+rVV10": 0.66, "HSE06-D3(BJ)": 0.69, "rev-vdW-DF2": 0.57, "RPBE": 0.45, "ωB97M-V": 0.93}, "agreement": "The slab's 4 methods with dispersion span 0.36 eV, or 55% of r²SCAN+rVV10's value.", "zero_point_term_to_add_eV": {"r²SCAN+rVV10": -0.09}}, {"quantity": "saddle's energy from the gas", "definition": "The energy of the saddle less that of the reactants apart. It's negative where the saddle lies below the gas's level.", "eV": {"r²SCAN+rVV10": -1.91, "HSE06-D3(BJ)": -1.88, "rev-vdW-DF2": -1.68, "RPBE": -0.55, "ωB97M-V": -1.68}, "agreement": "The slab's 4 methods with dispersion agree on the sign, and span 0.23 eV, or 12% of r²SCAN+rVV10's value. RPBE, without dispersion, has the same sign as r²SCAN+rVV10."}, {"quantity": "reverse barrier", "definition": "The energy of the saddle less that of the path's end.", "eV": {"r²SCAN+rVV10": 1.81, "HSE06-D3(BJ)": 1.88, "rev-vdW-DF2": 1.74, "RPBE": 1.66, "ωB97M-V": 2.0}, "agreement": "The slab's 4 methods with dispersion span 0.26 eV, or 14% of r²SCAN+rVV10's value.", "zero_point_term_to_add_eV": {"r²SCAN+rVV10": -0.11}}, {"quantity": "adsorption energy", "definition": "The energy of the adsorbed complex less that of the reactants apart. It's negative where the gas binds, before it reacts. Only places near the reacting sites were searched.", "eV": {"r²SCAN+rVV10": -2.57, "HSE06-D3(BJ)": -2.57, "rev-vdW-DF2": -2.26, "RPBE": -1.0, "ωB97M-V": -2.61}, "agreement": "The slab's 4 methods with dispersion agree on the sign, and span 0.35 eV, or 14% of r²SCAN+rVV10's value. RPBE, without dispersion, has the same sign as r²SCAN+rVV10."}, {"quantity": "reaction energy", "definition": "The energy of the products apart less that of the reactants apart. It's negative where the step releases energy. The surface after was relaxed from this path's end, and may not be in its lowest form.", "eV": {"r²SCAN+rVV10": -3.46, "HSE06-D3(BJ)": -3.47, "rev-vdW-DF2": -3.22, "RPBE": -2.46, "ωB97M-V": -3.39}, "agreement": "The slab's 4 methods with dispersion agree on the sign, and span 0.25 eV, or 7% of r²SCAN+rVV10's value. RPBE, without dispersion, has the same sign as r²SCAN+rVV10."}, {"quantity": "reaction energy before anything leaves", "definition": "The energy of the path's end less that of the reactants apart.", "eV": {"r²SCAN+rVV10": -3.72, "HSE06-D3(BJ)": -3.76, "rev-vdW-DF2": -3.42, "RPBE": -2.21, "ωB97M-V": -3.68}, "agreement": "The slab's 4 methods with dispersion agree on the sign, and span 0.34 eV, or 9% of r²SCAN+rVV10's value. RPBE, without dispersion, has the same sign as r²SCAN+rVV10."}, {"quantity": "desorption energy of what leaves", "definition": "The energy of the products apart less that of the path's end. It includes the surface's relaxation afterwards, and no barrier to it was searched for.", "eV": {"r²SCAN+rVV10": 0.26, "HSE06-D3(BJ)": 0.29, "rev-vdW-DF2": 0.21, "RPBE": -0.25, "ωB97M-V": 0.29}, "agreement": "The slab's 4 methods with dispersion agree on the sign, and span 0.08 eV, or 31% of r²SCAN+rVV10's value. RPBE, without dispersion, has the opposite sign to r²SCAN+rVV10.", "zero_point_term_to_add_eV": {"r²SCAN+rVV10": -0.04}}], "rate_constants": {"about": "log₁₀ of rates in s⁻¹ over one saddle at one site, by harmonic transition-state theory. Each takes its method's energies, and r²SCAN+rVV10's quantum vibrations of the atoms that the zero-point terms cover, with those under 50 cm⁻¹ raised to that. The spread is that of the methods with dispersion. It isn't the whole error, since tunnelling, other paths, anharmonic motion and the other atoms' entropy are left out. None is given where a barrier is too low for the theory, or from a molecule that the method binds by under 3kT. They haven't been checked against measurements, and aren't rates of growth or etching.", "tables": [{"of": "From the adsorbed complex over the saddle. The molecule can desorb instead, so this doesn't rank gases by how readily they react.", "rates": [{"celsius": 100, "log10_per_second": {"r²SCAN+rVV10": 4.2, "HSE06-D3(BJ)": 3.7, "rev-vdW-DF2": 5.3, "RPBE": 6.9, "ωB97M-V": 0.5}, "spread_in_decades": 4.8}, {"celsius": 200, "log10_per_second": {"r²SCAN+rVV10": 5.7, "HSE06-D3(BJ)": 5.4, "rev-vdW-DF2": 6.6, "RPBE": 7.9, "ωB97M-V": 2.9}, "spread_in_decades": 3.7}, {"celsius": 300, "log10_per_second": {"r²SCAN+rVV10": 6.8, "HSE06-D3(BJ)": 6.5, "rev-vdW-DF2": 7.5, "RPBE": 8.5, "ωB97M-V": 4.4}, "spread_in_decades": 3.1}, {"celsius": 400, "log10_per_second": {"r²SCAN+rVV10": 7.5, "HSE06-D3(BJ)": 7.2, "rev-vdW-DF2": 8.1, "RPBE": 9.0, "ωB97M-V": 5.5}, "spread_in_decades": 2.6}]}, {"of": "Backwards from the path's end over the saddle. The molecule can desorb instead, so this doesn't rank gases by how readily they react.", "rates": [{"celsius": 100, "log10_per_second": {"r²SCAN+rVV10": -11.6, "HSE06-D3(BJ)": -12.6, "rev-vdW-DF2": -10.7, "RPBE": null, "ωB97M-V": -14.2}, "spread_in_decades": 3.5}, {"celsius": 200, "log10_per_second": {"r²SCAN+rVV10": -6.9, "HSE06-D3(BJ)": -7.6, "rev-vdW-DF2": -6.1, "RPBE": null, "ωB97M-V": -8.9}, "spread_in_decades": 2.8}, {"celsius": 300, "log10_per_second": {"r²SCAN+rVV10": -3.7, "HSE06-D3(BJ)": -4.4, "rev-vdW-DF2": -3.1, "RPBE": null, "ωB97M-V": -5.4}, "spread_in_decades": 2.3}, {"celsius": 400, "log10_per_second": {"r²SCAN+rVV10": -1.6, "HSE06-D3(BJ)": -2.1, "rev-vdW-DF2": null, "RPBE": null, "ωB97M-V": -3.0}}]}]}, "notes": ["Al103–C104 parted between intermediate 1 and the path's end, along a rough scan that rose by 0.05 eV at most and stayed below the highest saddle.", "Where two minima follow each other on the path, the saddle between them wasn't located. They can differ in conformation or in bonding.", "A separate search over sites and conformers found no product of this equation alone that lies more than 0.05 eV below this path's."], "states": {"about": "All of these are r²SCAN+rVV10's, unless a key names another method. An atom's number is its place in the cell, and a bonded neighbour is any atom within about 1.3 times the sum of the covalent radii, which at a saddle can be a mere contact. Energies count from the surface before the step, with any arriving gas far away. An imaginary wavenumber is from DFT's curvature along a direction that the optimiser's model gave, so its size is a lower limit. Stiff vibrations are the harmonic ones above 1300 cm⁻¹, of the atoms around the reacting bonds alone. A slab's gap and edges are those of the whole thin slab at its k-points, surface states and underside included, so they aren't the material's own. Where a molecule has no bound empty level, its LUMO is a state of its box. The dipole is the whole cell's, and is positive where its positive end is on top.", "in_order": [{"state": "the surface before the step", "is": "a minimum", "lengths_Å": {"O84–H102": 0.97}, "stiff_vibrations_per_cm": [3772], "bonded_neighbours_Å": {"O64": "Ta57 1.80, Ta83 2.10", "O84": "H102 0.97, Ta83 2.09, Ta77 2.17", "H102": "O84 0.97"}, "bader_charges_e": {"O64": -1.18, "O84": -1.27, "H102": 0.6}, "gap_eV": {"r²SCAN+rVV10": 3.77, "HSE06-D3(BJ)": 4.87}, "band_edges_from_the_vacuum_eV": {"r²SCAN+rVV10": {"highest_filled": -6.63, "lowest_empty": -2.87}, "HSE06-D3(BJ)": {"highest_filled": -7.41, "lowest_empty": -2.54}}, "dipole_e_Å": 0.37}, {"state": "the arriving gas", "is": "a molecule of AlC₅H₁₃O", "lengths_Å": {"Al103–C104": 1.94}, "bonded_neighbours_Å": {"Al103": "O115 1.70, C104 1.94, C108 1.95", "C104": "H106 1.09, H107 1.09, H105 1.09, Al103 1.94"}, "bader_charges_e": {"Al103": 2.4, "C104": -0.76}, "homo_lumo_gap_eV": {"r²SCAN+rVV10": 5.97, "HSE06-D3(BJ)": 6.39}}, {"state": "the adsorbed complex", "is": "a minimum off the path, the lowest that was found with the gas whole, which may lie at another site", "energy_eV": -2.57, "lengths_Å": {"Al103–C104": 1.96, "Al103–O82": 1.84, "O115–Ta72": 2.06}, "bonded_neighbours_Å": {"Ta72": "O56 1.90, O68 1.91, O66 1.92, O115 2.06, O63 2.08, O82 2.11", "O82": "H99 0.96, Al103 1.84, Ta72 2.11", "Al103": "O82 1.84, O115 1.87, C108 1.95, C104 1.96", "C104": "H106 1.10, H105 1.10, H107 1.10, Al103 1.96", "O115": "C113 1.47, Al103 1.87, Ta72 2.06"}, "bader_charges_e": {"Ta72": 3.04, "O82": -1.38, "Al103": 2.46, "C104": -0.74, "O115": -1.33, "sum over the atoms from the gas": 0.18}, "gap_eV": {"r²SCAN+rVV10": 3.28, "HSE06-D3(BJ)": 4.24}, "dipole_e_Å": 0.28, "other_bonds_since_the_reactants": "Ta72–O115 and O82–Al103 formed"}, {"state": "the path's start", "is": "a minimum", "energy_eV": -2.19, "lengths_Å": {"H102–C104": 2.21, "Al103–O84": 3.14, "O84–H102": 0.98, "Al103–C104": 1.99, "Al103–O64": 3.65}, "other_bonds_since_the_reactants": "O100–Al103 formed"}, {"state": "the saddle", "is": "a saddle", "energy_eV": -1.91, "lengths_Å": {"H102–C104": 1.44, "Al103–O84": 2.89, "O84–H102": 1.21, "Al103–C104": 2.08, "Al103–O64": 3.54}, "angles_deg": {"O84–H102–C104": 173, "Al103–C104–H102": 71, "H102–O84–Al103": 40, "C104–Al103–O84": 62}, "imaginary_wavenumber_per_cm": 999, "bonded_neighbours_Å": {"O64": "Ta57 1.79, Ta83 2.10", "O84": "H102 1.21, Ta83 1.99, Ta77 2.09", "H102": "O84 1.21", "Al103": "O115 1.75, O100 1.82, C108 1.95, C104 2.08", "C104": "H105 1.09, H106 1.09, H107 1.10, Al103 2.08"}, "bader_charges_e": {"O64": -1.17, "O84": -1.26, "H102": 0.48, "Al103": 2.49, "C104": -0.68}, "gap_eV": {"r²SCAN+rVV10": 3.37, "HSE06-D3(BJ)": 4.41}, "dipole_e_Å": 0.22, "other_bonds_since_the_reactants": "O100–Al103 formed"}, {"state": "intermediate 1", "is": "a minimum", "energy_eV": -2.58, "lengths_Å": {"H102–C104": 1.1, "Al103–O84": 3.22, "O84–H102": 2.21, "Al103–C104": 2.47, "Al103–O64": 3.63}, "bonded_neighbours_Å": {"O64": "Ta57 1.80, Ta83 2.10", "O84": "Ta83 1.92, Ta77 1.97", "H102": "C104 1.10", "Al103": "O115 1.72, O100 1.75, C108 1.93, C104 2.47", "C104": "H105 1.09, H106 1.09, H107 1.09, H102 1.10, Al103 2.47"}, "bader_charges_e": {"O64": -1.17, "O84": -1.23, "H102": 0.03, "Al103": 2.49, "C104": -0.16}, "gap_eV": {"r²SCAN+rVV10": 3.83, "HSE06-D3(BJ)": 4.94}, "dipole_e_Å": 0.6, "other_bonds_since_the_reactants": "O100–Al103 formed"}, {"state": "the path's end", "is": "a minimum", "energy_eV": -3.72, "lengths_Å": {"H102–C104": 1.09, "Al103–O84": 1.84, "O84–H102": 5.25, "Al103–C104": 5.2, "Al103–O64": 3.04}, "bonded_neighbours_Å": {"O64": "Ta57 1.80, Ta83 2.09", "O84": "Al103 1.84, Ta83 2.03, Ta77 2.08", "H102": "C104 1.09", "Al103": "O115 1.74, O100 1.82, O84 1.84, C108 1.94", "C104": "H107 1.09, H102 1.09, H106 1.09, H105 1.09"}, "bader_charges_e": {"O64": -1.17, "O84": -1.43, "H102": -0.01, "Al103": 2.52, "C104": 0.0}, "gap_eV": {"r²SCAN+rVV10": 3.33, "HSE06-D3(BJ)": 4.39}, "dipole_e_Å": 0.13, "other_bonds_since_the_reactants": "O100–Al103 formed"}, {"state": "the surface after the step", "is": "a minimum", "lengths_Å": {"Al103–O84": 1.84, "Al103–O64": 3.04}, "stiff_vibrations_per_cm": [1449, 1458, 3008, 3072, 3083], "bonded_neighbours_Å": {"O64": "Ta57 1.80, Ta83 2.09", "O84": "Al103 1.84, Ta83 2.03, Ta77 2.08", "Al103": "O115 1.74, O100 1.82, O84 1.84, C108 1.94"}, "bader_charges_e": {"O64": -1.17, "O84": -1.43, "Al103": 2.52}, "gap_eV": {"r²SCAN+rVV10": 3.32, "HSE06-D3(BJ)": 4.39}, "band_edges_from_the_vacuum_eV": {"r²SCAN+rVV10": {"highest_filled": -6.53, "lowest_empty": -3.21}, "HSE06-D3(BJ)": {"highest_filled": -7.29, "lowest_empty": -2.9}}, "dipole_e_Å": 0.14, "other_bonds_since_the_reactants": "O100–Al103 formed"}, {"state": "the leaving gas", "is": "a molecule of CH₄", "lengths_Å": {"H102–C104": 1.09}, "bonded_neighbours_Å": {"H102": "C104 1.09", "C104": "H105 1.09, H107 1.09, H106 1.09, H102 1.09"}, "bader_charges_e": {"H102": -0.01, "C104": 0.02}, "homo_lumo_gap_eV": {"r²SCAN+rVV10": 9.74, "HSE06-D3(BJ)": 10.18}}]}, "structures": {"about": "Positions in Å of the reacting groups and the atoms that hold them, with the vacuum along +z. The slab is periodic in its plane, so two bonded atoms may be printed a cell apart. The minima and saddles are r²SCAN+rVV10's.", "the path's start": "Ta57 6.51 5.90 14.32; O64 5.66 7.19 15.22; Ta77 6.05 11.72 16.14; Ta83 4.07 8.54 15.00; O84 5.43 9.64 16.07; O100 3.52 7.78 16.85; H102 5.88 9.10 16.75; Al103 4.34 8.01 18.52; C104 6.28 7.61 18.33; H105 6.72 7.75 19.33; H106 6.97 8.11 17.64; H107 6.38 6.55 18.09; C108 3.34 6.83 19.73; H109 3.53 5.78 19.51; H110 2.25 6.97 19.67; H111 3.61 6.98 20.78; C112 2.23 11.00 18.22; C113 2.99 10.37 19.37; C114 3.37 11.38 20.43; O115 4.19 9.74 18.88; H116 1.31 11.47 18.57; H117 1.97 10.25 17.46; H118 2.84 11.77 17.74; H119 2.37 9.59 19.83; H120 3.92 10.90 21.24; H121 4.00 12.16 20.00; H122 2.48 11.86 20.85", "the saddle": "Ta57 6.51 5.90 14.31; O64 5.66 7.19 15.23; Ta77 6.01 11.64 16.12; Ta83 4.12 8.59 15.02; O84 5.37 9.64 16.15; O100 3.54 7.79 16.90; H102 5.82 8.94 17.04; Al103 4.46 8.11 18.43; C104 6.49 8.10 17.99; H105 6.87 8.55 18.91; H106 7.27 8.23 17.22; H107 6.48 7.01 18.10; C108 4.07 6.69 19.71; H109 4.26 5.70 19.29; H110 3.03 6.70 20.03; H111 4.68 6.78 20.62; C112 2.21 10.97 18.32; C113 2.98 10.31 19.46; C114 3.31 11.29 20.57; O115 4.20 9.76 18.96; H116 1.27 11.39 18.69; H117 1.99 10.25 17.53; H118 2.80 11.78 17.89; H119 2.37 9.50 19.87; H120 3.87 10.80 21.36; H121 3.92 12.11 20.17; H122 2.40 11.72 21.00", "the path's end": "Ta57 6.50 5.93 14.31; O64 5.67 7.24 15.22; Ta77 6.01 11.63 16.12; Ta83 4.10 8.61 15.03; O84 5.26 9.69 16.29; O100 3.71 7.89 17.01; H102 10.41 8.85 16.94; Al103 5.12 8.70 17.83; C104 11.24 9.50 16.67; H105 11.04 10.53 16.96; H106 11.41 9.46 15.60; H107 12.14 9.15 17.18; C108 6.72 7.69 18.29; H109 7.37 7.56 17.43; H110 6.48 6.69 18.66; H111 7.29 8.18 19.08; C112 2.69 11.23 18.57; C113 3.20 10.09 19.45; C114 3.17 10.45 20.92; O115 4.54 9.75 19.09; H116 1.65 11.46 18.82; H117 2.73 10.95 17.52; H118 3.29 12.12 18.72; H119 2.56 9.21 19.28; H120 3.55 9.63 21.52; H121 3.80 11.32 21.10; H122 2.15 10.69 21.24"}, "run_times": ["search for the step's paths with the learned potential PET-MAD and D3(BJ) (122 atoms): 7,615 s on 16 vCPUs (AMD EPYC).", "first guesses at the step's saddles with the learned potential PET-MAD and D3(BJ) (122 atoms): 488 s on 16 vCPUs (AMD EPYC).", "searches for saddles and their ends with a learned potential, and not DFT, 3 runs (122 atoms): 45 to 491 s each on one shared H100.", "turning groups about their bonds, with no energies: 3 s on 4 vCPUs (AMD EPYC).", "relaxations with a learned potential, and not DFT, 2 runs (117 to 122 atoms): 46 to 55 s each on one shared H100.", "checks of the proposed structures with the learned potential PET-MAD and D3(BJ), 2 runs (122 atoms): 78 to 518 s each on 8 vCPUs (AMD EPYC).", "r²SCAN+rVV10 relaxation in our DFT code, with the learned potential PET-MAD choosing the steps, 11 runs (102 to 122 atoms): 46 to 283 s each on 16 vCPUs (AMD EPYC, Intel Xeon).", "r²SCAN+rVV10 single point in our DFT code, with a search for lower electronic states, 15 runs (102 to 122 atoms): 76 to 619 s each on 16 vCPUs (AMD EPYC, Intel Xeon, Intel Xeon 6975P-C).", "r²SCAN+rVV10 relaxation of a molecule in our DFT code, with the learned potential PET-MAD choosing the steps, 3 runs (5 to 20 atoms): 15 to 46 s each on 8 vCPUs (AMD EPYC).", "r²SCAN+rVV10 single point of a molecule in our DFT code, with a search for lower electronic states, 3 runs (5 to 20 atoms): 12 to 35 s each on 8 vCPUs (AMD EPYC).", "r²SCAN+rVV10 search for saddles and their ends in our DFT code, with the learned potential PET-MAD choosing the steps (122 atoms): 1,645 s on 16 vCPUs (Intel Xeon).", "search for the lowest product with the learned potential PET-MAD and D3(BJ) (122 atoms): 782 s on 16 vCPUs (AMD EPYC).", "rev-vdW-DF2 single point of a molecule in our DFT code, with a search for lower electronic states, 2 runs (5 to 20 atoms): 11 to 29 s each on 8 vCPUs (AMD EPYC).", "RPBE single point of a molecule in our DFT code, with a search for lower electronic states, 2 runs (5 to 20 atoms): 7 to 18 s each on 8 vCPUs (AMD EPYC).", "HSE06-D3(BJ) single point of a molecule in our DFT code, with a search for lower electronic states (20 atoms): 15 s on one H200.", "ωB97M-V single point of a molecule in our DFT code, with a search for lower electronic states (20 atoms): 18 s on one H200.", "HSE06-D3(BJ) single point of a molecule in our DFT code, with a search for lower electronic states (5 atoms): 12 s on 8 vCPUs (AMD EPYC).", "ωB97M-V single point of a molecule in our DFT code, with a search for lower electronic states (5 atoms): 30 s on 8 vCPUs (AMD EPYC).", "rev-vdW-DF2 single point in our DFT code, with a search for lower electronic states (102 atoms): 95 s on 16 vCPUs (Intel Xeon).", "RPBE single point in our DFT code, with a search for lower electronic states (102 atoms): 51 s on 16 vCPUs (Intel Xeon).", "HSE06-D3(BJ) single point in our DFT code, with a search for lower electronic states (102 atoms): 23 s on one H100.", "ωB97M-V single point in our DFT code, with a search for lower electronic states (102 atoms): 47 s on one H100.", "rev-vdW-DF2 single points on 5 structures in our DFT code, with a search for lower electronic states (122 atoms): 259 s on 16 vCPUs (AMD EPYC).", "RPBE single points on 5 structures in our DFT code, with a search for lower electronic states (122 atoms): 221 s on 16 vCPUs (AMD EPYC).", "HSE06-D3(BJ) single points on 5 structures in our DFT code, with a search for lower electronic states (122 atoms): 100 s on one H100.", "ωB97M-V single points on 5 structures in our DFT code, with a search for lower electronic states (122 atoms): 223 s on one H100.", "r²SCAN+rVV10 force constants by finite differences in our DFT code, 6 runs (102 to 122 atoms): 393 to 1,951 s each on 16 vCPUs (AMD EPYC, Intel Xeon).", "r²SCAN+rVV10 force constants by finite differences in our DFT code, 2 runs (5 to 20 atoms): 54 to 292 s each on 8 vCPUs (AMD EPYC)."]}